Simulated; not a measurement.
{"formula": "Ba2Pd6ZnBi", "space_group": "C2/m", "property": "electric field gradients and quadrupole couplings", "method": {"name": "r²SCAN", "program": "our DFT code", "known_error": "In our tests on 74 crystals, 83 quadrupole couplings of various elements lay typically 10% from the measured ones, and within 25% four times in five, though small ones can be far off."}, "notes": ["The gradients are for atoms at rest. Vzz is the tensor's principal value of largest size. A coupling is the size of eQVzz/h, for the isotope's tabulated quadrupole moment Q (Stone, IAEA, INDC(NDS)-0833, 2021, and for Bi arXiv:2503.19488). A site's number counts its element's sites in the structure's order. The gradients are calculated with harder PAW data than usual, which can change the gradients at elements other than Bi by about a tenth.", "Spin–orbit coupling is left out, which can move the gradients at and beside Bi. In our tests it moved some heavy elements' by next to nothing, and Bi's in Bi₂Se₃ by over half."], "caution": "Some of these results are doubtful; see the notes after them.", "structure": {"cell": {"a": 12.532, "b": 5.703, "c": 8.761, "beta": 131.6}, "sites": [["Ba", "4i", 0.2619, 0, 0.7199], ["Pd", "4i", 0.2439, 0, 0.0992], ["Pd", "8j", 0.0228, 0.2386, 0.7758], ["Zn", "2a", 0, 0, 0], ["Bi", "2d", 0, 0.5, 0.5]], "relaxed_in": "r²SCAN", "starting_structure": "a calculated one from the Alexandria database"}, "values": {"sites": {"Ba": {"Vzz_1e21_V_per_m2": 1.49, "asymmetry": 0.23, "isotope": "137Ba", "quadrupole_coupling_size_MHz": 8.53, "highest_NQR_line_MHz": 4.3}, "Pd1": {"Vzz_1e21_V_per_m2": -8.28, "asymmetry": 0.21, "isotope": "105Pd", "quadrupole_coupling_size_MHz": 132, "highest_NQR_line_MHz": 39.3}, "Pd2": {"Vzz_1e21_V_per_m2": -9.29, "asymmetry": 0.45, "isotope": "105Pd", "quadrupole_coupling_size_MHz": 148, "highest_NQR_line_MHz": 42.9}, "Zn": {"Vzz_1e21_V_per_m2": -10.8, "asymmetry": 0.13, "isotope": "67Zn", "quadrupole_coupling_size_MHz": 31.9, "highest_NQR_line_MHz": 9.55}, "Bi": {"Vzz_1e21_V_per_m2": -21.3, "asymmetry": 0.01, "Vzz_axis": "at 36° to its shortest bond (to Pd)", "isotope": "209Bi", "quadrupole_coupling_size_MHz": 218, "highest_NQR_line_MHz": 36.3}}}, "ground_state": {"method": "r²SCAN", "program": "our DFT code", "energy_above_hull_meV_per_atom": 85, "magnetic_order": "none"}, "notes_on_the_results": {"notes": ["By Löwdin's projections, Bi's p orbital along the axis of Vzz holds 1.20 electrons, and the two across it 1.13 each on average. These counts move charge from anions to cations, so they compare only between sites with like neighbours, and to about 0.03 electron. In our tests an imbalance of under 0.2 electron followed the gradient poorly.", "The gradient at Pd1 and Pd2 is what is left of large parts that cancel. In our repeats of gradients over 0.3 × 10²¹ V/m² that passed our other checks, our DFT code's and VASP's sizes differed by over a quarter at 3 of 36 sites of Pd and 12 of 55 of Pt.", "At Ba, Pd1, Pd2 and Zn, a coarser mesh of k-points may change the gradient by up to a quarter, or by 0.04 × 10²¹ V/m² where it is small."]}, "run_times": {"this_property": ["Our DFT code, r²SCAN single point with electric field gradients, 2 runs (10 atoms, 800 eV cutoff): 50 s (864 k-points) and 3.5 min (1,920 k-points) on 16 vCPUs.", "Our DFT code, r²SCAN single point (10 atoms, 384 k-points): 23 s on 16 vCPUs (Intel Xeon).", "Together these used 76 vCPU-minutes."]}}